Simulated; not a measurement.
{"formula": "CoAuS2", "space_group": "R-3m", "property": "relaxed structure and formation energy", "method": {"name": "r²SCAN", "program": "dft", "known_error": "On compounds other than oxides and halides in our tests, it missed measured formation enthalpies by 0.06 eV per atom and volumes by 1.6% on average. Its competing phases and elements may have used any of our builds. Put on one zero, their energies agreed within 0.13 meV per atom in nine of ten, but about one magnetic run in fifty ended in another state."}, "notes": ["The values with spin–orbit coupling rest on a further run, with no atom moved. All the others leave it out.", "The hull is built from a list of measured and predicted phases of these elements, in the same method. Most of those were relaxed by a learned potential and then loosely by DFT, which in a few left the potential's cell as it was.", "In our tests the cohesive energies of 22 transition metals missed by 0.4 eV per atom on average, and a compound carries its elements' errors in proportion.", "The formation energy is relative to ferromagnetic fcc Co (lower in r²SCAN than its usual form), fcc Au and orthorhombic S₈.", "Our list of phases has no other structure of this formula, so none was compared.", "With spin–orbit coupling a gap in r²SCAN is usually too narrow, so it needn't be nearer the real one than the gap without."], "caution": "Some of these results are doubtful; see the notes after them.", "structure": {"cell": {"a": 3.358, "c": 20.704}, "sites": [["Co", "3a", 0, 0, 0], ["Au", "3b", 0, 0, 0.5], ["S", "6c", 0, 0, 0.3883]], "relaxed_in": "r²SCAN", "before_relaxation": {"source": "a guess, made by putting other elements into a known structure and scaling its cell", "space_group": "P2_1/m", "cell": {"a": 5.908, "b": 3.405, "c": 7.104, "beta": 106.07}, "sites": [["Au", "2e", 0.2166, 0.25, 0.0015], ["Co", "2e", 0.75, 0.25, 0.4963], ["S", "2e", 0.1347, 0.25, 0.6673], ["S", "2e", 0.3579, 0.25, 0.3355]]}}, "values": {"formation_energy_eV_per_atom": -0.441, "energy_above_hull_meV_per_atom": 0, "cohesive_energy_eV_per_atom": 3.96, "band_gap_eV": 0.57, "gap_is_direct": false, "least_direct_gap_eV": 1.39, "density_g_per_cm3": 7.89, "volume_Å3_per_atom": 16.85, "magnetic_order": "none", "formation_energy_with_spin_orbit_eV_per_atom": -0.436, "band_gap_with_spin_orbit_eV": 0.47, "least_direct_gap_with_spin_orbit_eV": 1.38, "dimensions_of_bonding": 3, "is_polar": false, "nearest_neighbours_Å": {"Co–S": 2.25, "Au–S": 2.31}, "neighbours": {"Co": "6 S at 2.25 Å [CoS₆ octahedron, angles 83 to 97°]", "Au": "2 S at 2.31 Å (180° apart)", "S": "3 Co at 2.25 Å and 1 Au at 2.31 Å"}, "shortest_distances_of_other_pairs_Å": {"Co–Co": 3.36, "Au–Au": 3.36, "Co–Au": 3.96}, "lowest_mixture_of_other_formulas": [{"formula": "Co3S4", "space_group": "Fd-3m", "share_of_atoms": 0.438, "formation_energy_eV_per_atom": -0.541, "structure_is_from": "the Materials Project"}, {"formula": "Au2S", "space_group": "Pn-3m", "share_of_atoms": 0.375, "formation_energy_eV_per_atom": -0.112, "structure_is_from": "the Materials Project"}, {"formula": "CoS2", "space_group": "Pa-3", "share_of_atoms": 0.188, "formation_energy_eV_per_atom": -0.46, "structure_is_from": "the Materials Project"}], "energy_above_that_mixture_meV_per_atom": -76}, "notes_on_the_results": {"notes": ["DFT reaches this structure both by itself and after a learned potential has taken the relaxation's first steps. No distortion of lower symmetry was looked for, except any that an order of spins or orbitals brings, so the crystal may be unstable against one.", "With a gap as narrow as this crystal's, r²SCAN can put the wrong valley lowest, as it does in Ge.", "The crystal's relaxation began in space group P2_1/m with 8 atoms in the primitive cell, and ended within 0.03 Å of the higher symmetry of space group R-3m.", "Through its 6 S, Co shares edges with 6 Co. That count leaves out Au.", "The relaxed crystal is itself among the listed phases, one from OQMD.", "No lower state came from starting with parallel or opposed spins.", "The band gap is indirect, from the zone-boundary point k = (0, 0, 1.5) to a point near k = (0, 0.33, 0.87). The least direct gap lies at a point near k = (0.04, 0.26, 0.85). Here k is in the reciprocal axes of the conventional cell.", "At its size, the gap in r²SCAN is typically 20 to 40% too narrow, by our tests, and can be under half the real one."]}, "run_times": {"relaxation_and_ground_state": ["The learned potential PET-OMat, first guess at the structure, which DFT may not use (8 atoms): 24 s on 4 vCPUs (AMD EPYC).", "r²SCAN single point, 20 runs: from 5 s (4 atoms, 256 k-points, light settings) to 28 s (8 atoms, 200 k-points, spin-polarised, light settings) on 4 vCPUs (AMD EPYC), summing to 4.3 min.", "r²SCAN single point, 3 runs (16 atoms, spin-polarised, light settings): from 17 s (100 k-points) to 29 s (120 k-points) on 16 vCPUs, summing to 71 s.", "r²SCAN relaxation, 3 runs (8 atoms): from 6 s (140 k-points, 4 steps) to 10 s (280 k-points, 3 steps) on 16 vCPUs (AMD EPYC), summing to 24 s.", "r²SCAN relaxation, 2 runs: 6 s (4 atoms, 338 k-points, 2 steps) and 12 s (8 atoms, 72 k-points, 5 steps) on 4 vCPUs (AMD EPYC).", "r²SCAN single point with band energies, 3 runs (4 atoms, 432 k-points): from 5 s (bands at 29 k-points) to 9 s (bands at 214 k-points) on 4 vCPUs (AMD EPYC), summing to 20 s.", "r²SCAN+SOC single point with band energies, 2 runs (4 atoms, 256 k-points): 9 s (bands at 12 k-points) and 10 s (with a search for the band edges over many further k-points) on 4 vCPUs (AMD EPYC).", "Together these used 48 vCPU-minutes."]}}